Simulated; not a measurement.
{"formula": "Sr3(BO3)2", "space_group": "C2/m", "property": "spin–orbit splittings at the band edges", "method": {"name": "r²SCAN with spin–orbit coupling", "program": "dft", "known_error": "In our tests on 11 semiconductors with no atom heavier than tellurium, r²SCAN's split-off energies were typically 5% under the measured ones (in Carrier and Wei, arXiv:cond-mat/0403409), while its gaps are usually too narrow, and its spin splittings have had only one test against measurement (Sakano et al., arXiv:1205.3005)."}, "notes": ["The bands, and so the gap, were made self-consistent with spin–orbit coupling, with no atom moved.", "The crystal has an inversion, which with time reversal keeps every level twofold, so no band's spins are split.", "The remaining notes are on the crystal's structure and ground state.", "The gap in r²SCAN is typically 20 to 30% too narrow, by our tests."], "structure": {"cell": {"a": 9.353, "b": 5.327, "c": 6.67, "beta": 118}, "sites": [["Sr", "2a", 0, 0, 0], ["Sr", "4i", 0.2002, 0, 0.6754], ["B", "4i", 0.4618, 0, 0.2626], ["O", "4i", 0.296, 0, 0.1441], ["O", "8j", 0.049, 0.277, 0.3173]], "relaxed_in": "r²SCAN", "starting_structure": "a calculated one from the Alexandria database"}, "values": {"r²SCAN_gap_without_the_coupling_eV": 4.04, "r²SCAN_gap_with_the_coupling_eV": 4.04, "valence_top_at": "Γ", "conduction_bottom_at": "Γ", "valence_spin_splitting_meV": 0, "valence_spin_splitting_coefficient_α_eV_Å": 0, "conduction_spin_splitting_meV": 0, "conduction_spin_splitting_coefficient_α_eV_Å": 0}, "ground_state": {"method": "r²SCAN", "program": "dft", "energy_above_hull_meV_per_atom": 49, "magnetic_order": "none"}, "notes_on_the_results": {"notes": ["Without the coupling, neither edge is a threefold level that lies clear of the other bands, so no split-off energy is given.", "The remaining notes are on the crystal's structure and ground state.", "The crystal lies 49 meV per atom above another structure of this formula, a measured one (COD 1100067) in space group R-3c."]}, "run_times": {"this_property": ["r²SCAN+SOC single point with band energies (11 atoms, 60 k-points, with a search for the band edges over many further k-points): 11 s on 16 vCPUs (AMD EPYC)."]}}